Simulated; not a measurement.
{"formula": "MnHfSe3", "space_group": "Ama2", "property": "electric field gradients and quadrupole couplings", "method": {"name": "r²SCAN+rVV10", "program": "dft", "known_error": "In our tests on 74 crystals, none a known magnet or with a U, 83 quadrupole couplings lay typically 10% from the measured ones, but small ones can be far off, and in four salts with nearly degenerate d orbitals Fe's Mössbauer splittings were mostly 1.6 to 3 times too large."}, "notes": ["The gradients are for atoms at rest. Vzz is the tensor's principal value of largest size. A coupling is the size of eQVzz/h, for the isotope's tabulated quadrupole moment Q (Stone, IAEA, INDC(NDS)-0833, 2021). A site's number counts its element's sites in the structure's order.", "Spin–orbit coupling is left out, which can move the gradients at and beside Hf. In our tests it moved some heavy elements' by next to nothing, and Bi's in Bi₂Se₃ by over half.", "The gradients are those of the magnetic state, whose order, uneven filling of the orbitals or slight distortion can give a site a gradient or an asymmetry that the structure's symmetry forbids. Where it makes a site's atoms differ, the largest is given. An NQR line leaves out the hyperfine field of that order, which would split it.", "The remaining notes are on the crystal's structure and ground state.", "Without a U, the gap in r²SCAN+rVV10 of a compound with moments on an open d shell can be several times too narrow.", "r²SCAN+rVV10 can choose the wrong magnetic order, or give one to a crystal that really has none."], "caution": "Some of these results are doubtful; see the notes after them.", "values": {"sites": {"Mn": {"Vzz_1e21_V_per_m2": 1.87, "asymmetry": 0.29, "Vzz_axis": "at 50° to its shortest bond (to Se)", "isotope": "55Mn", "quadrupole_coupling_size_MHz": 14.9, "highest_NQR_line_MHz": 4.4}, "Hf": {"Vzz_1e21_V_per_m2": 4.61, "asymmetry": 0.16, "isotope": "177Hf", "quadrupole_coupling_size_MHz": 376, "highest_NQR_line_MHz": 80.3}, "Se1": {"Vzz_1e21_V_per_m2": -1.98, "asymmetry": 0.95}, "Se2": {"Vzz_1e21_V_per_m2": 1.18, "asymmetry": 1.0}, "Se3": {"Vzz_1e21_V_per_m2": -7.43, "asymmetry": 0.07}}}, "structure": {"cell": {"a": 3.803, "b": 19.097, "c": 6.582}, "sites": [["Mn", "4b", 0.25, 0.1529, 0], ["Hf", "4b", 0.25, 0.3433, 0.0416], ["Se", "4b", 0.25, 0.0911, 0.3515], ["Se", "4b", 0.25, 0.2494, 0.6852], ["Se", "4b", 0.25, 0.4188, 0.3517]], "relaxed_in": "r²SCAN+rVV10", "starting_structure": "a calculated one from the Alexandria database"}, "ground_state": {"method": "r²SCAN+rVV10", "program": "dft", "energy_above_hull_meV_per_atom": 92, "magnetic_order": "antiferromagnetic"}, "notes_on_the_results": {"notes": ["By Löwdin's projections, Mn's d orbitals hold 5.39 electrons, and dxy + dx²−y² − (dxz + dyz)/2 − dz² is +0.02, with z along the axis of Vzz. These counts move charge from anions to cations, so they compare only between sites with like neighbours, and to about 0.03 electron. A positive imbalance makes Vzz more positive, but uneven p orbitals, which aren't counted, often outweigh it.", "Where the asymmetry is near 1, Vzz's sign and axis say little.", "The remaining notes are on the crystal's structure and ground state.", "The crystal's relaxation moved far from the starting structure.", "A non-collinear magnetic order, of which none was calculated, is likely to be lower.", "In its magnetic order, a distortion strains the crystal by up to 0.3% and shifts atoms by up to 0.03 Å, which is averaged out in the structure that is given."]}, "run_times": {"this_property": ["r²SCAN+rVV10 single point with electric field gradients (20 atoms, 100 k-points, spin-polarised): 72 s on 16 vCPUs (AMD EPYC).", "r²SCAN+rVV10 single point (20 atoms, 100 k-points, spin-polarised): 1.7 min on 16 vCPUs (AMD EPYC).", "Together these used 47 vCPU-minutes."]}}